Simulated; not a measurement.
{"series": "Ions by the loss of Br from IrClₙBr, in the gas", "what_changes": "the number of Cl ligands, n", "about": "These values are gathered from the members' own records, and the series may have further members that aren't given here. A pair of members is compared in the methods that have both. The methods disagree on it if two put it in opposite orders, each by more than any stated margin, and it's otherwise too close to tell if one is within that margin. Signs are counted likewise. A percentage is null where the mean size is within the margin. Agreement between methods doesn't show that they're right.", "quantities": [{"quantity": "the threshold at 0 K of dissociative attachment, with the electron on what is lost, in eV", "methods_and_checks": ["A threshold is the least energy that an electron has to bring for the parts at rest, with no barrier or resonance calculated, and a negative one means that the step gives out energy. Single points in PySCF, in a triple-zeta basis with diffuse functions (quadruple zeta for CCSD(T)), on ωB97X-D3(BJ) structures, with a shared spin–orbit shift and, unless the value is vertical, zero-point energy. A member may never have been made. Each ion has the lowest form that any start reached. Other isomers weren't searched for, and may lie lower. Thresholds of attachment aren't checked against measurements."], "members": [{"member": "e⁻ + IrBr → Ir + Br⁻", "ωB97M-V": -0.18, "PBE0-D3(BJ)": -0.23, "r²SCAN-D4": -0.09, "B2GP-PLYP-D3(BJ)": -0.21, "CCSD(T)": -0.27}, {"member": "e⁻ + IrClBr → IrCl + Br⁻", "ωB97M-V": 0.08, "PBE0-D3(BJ)": 0.26, "r²SCAN-D4": 0.36, "B2GP-PLYP-D3(BJ)": 0.19, "CCSD(T)": 0.19}, {"member": "e⁻ + IrCl2Br → IrCl2 + Br⁻", "ωB97M-V": -1.42, "PBE0-D3(BJ)": -1.13, "r²SCAN-D4": -1.04, "B2GP-PLYP-D3(BJ)": -1.13, "CCSD(T)": -1.29}, {"member": "e⁻ + IrCl3Br → IrCl3 + Br⁻", "note": "The doublet of IrCl3Br lies too close to its quartet to be sure of its spin.", "ωB97M-V": -1.71, "PBE0-D3(BJ)": -1.38, "r²SCAN-D4": -1.18, "B2GP-PLYP-D3(BJ)": -1.4, "CCSD(T)": -1.59}], "agreement": {"margin": 0.05, "all methods": {"on_each_member's_sign": {"agree": 4, "disagree": 0}, "on_each_pair's_order": {"agree": 6, "disagree": 0}}, "PBE0-D3(BJ) against ωB97M-V": {"on_each_member's_sign": {"agree": 4, "disagree": 0}, "on_each_pair's_order": {"agree": 6, "disagree": 0}, "mean_difference": 0.188, "mean_absolute_difference_as_percent_of_the_mean_size": 25.1, "mean_absolute_difference_in_changes_between_members_as_percent_of_their_mean_size": 18.9}, "r²SCAN-D4 against ωB97M-V": {"on_each_member's_sign": {"agree": 4, "disagree": 0}, "on_each_pair's_order": {"agree": 6, "disagree": 0}, "mean_difference": 0.32, "mean_absolute_difference_as_percent_of_the_mean_size": 37.8, "mean_absolute_difference_in_changes_between_members_as_percent_of_their_mean_size": 21.5}, "B2GP-PLYP-D3(BJ) against ωB97M-V": {"on_each_member's_sign": {"agree": 4, "disagree": 0}, "on_each_pair's_order": {"agree": 6, "disagree": 0}, "mean_difference": 0.17, "mean_absolute_difference_as_percent_of_the_mean_size": 21.8, "mean_absolute_difference_in_changes_between_members_as_percent_of_their_mean_size": 18.2}, "CCSD(T) against ωB97M-V": {"on_each_member's_sign": {"agree": 4, "disagree": 0}, "on_each_pair's_order": {"agree": 6, "disagree": 0}, "mean_difference": 0.0675, "mean_absolute_difference_as_percent_of_the_mean_size": 13.3, "mean_absolute_difference_in_changes_between_members_as_percent_of_their_mean_size": 10.1}}}, {"quantity": "the threshold at 0 K of dissociative ionisation, in eV", "methods_and_checks": ["A threshold is the least energy that an electron has to bring for the parts at rest, with no barrier or resonance calculated, and a negative one means that the step gives out energy. Single points in PySCF, in a triple-zeta basis with diffuse functions (quadruple zeta for CCSD(T)), on ωB97X-D3(BJ) structures, with a shared spin–orbit shift and, unless the value is vertical, zero-point energy. A member may never have been made. Each ion has the lowest form that any start reached. Other isomers weren't searched for, and may lie lower. The check that follows covers only the members that are marked as within it. On 16 measured thresholds of dissociative ionisation (of halomethanes, three hydrides and three carbonyls), ωB97M-V is off by a mean of 0.25 eV (2.1%), which passes the limit of 3% that was set beforehand, as do its trends."], "members": [{"member": "e⁻ + IrBr → Ir⁺ + Br + 2 e⁻", "note": "The methods disagree on the spin of Ir⁺: the triplet is lower in ωB97M-V, by up to 0.13 eV. The relaxed Ir⁺ is taken as the quintet in every method. The spin–orbit shift, which is only rough for a transition metal's ions, is 0.10 eV for this value.", "ωB97M-V": 11.91, "PBE0-D3(BJ)": 11.89, "r²SCAN-D4": 12.08, "B2GP-PLYP-D3(BJ)": 11.83, "CCSD(T)": 11.66}, {"member": "e⁻ + IrClBr → IrCl⁺ + Br + 2 e⁻", "note": "The spin–orbit shift, which is only rough for a transition metal's ions, is 0.38 eV for this value.", "ωB97M-V": 12.34, "PBE0-D3(BJ)": 12.49, "r²SCAN-D4": 12.74, "B2GP-PLYP-D3(BJ)": 12.51, "CCSD(T)": 12.48}, {"member": "e⁻ + IrCl2Br → IrCl2⁺ + Br + 2 e⁻", "ωB97M-V": 11.88, "PBE0-D3(BJ)": 11.9, "r²SCAN-D4": 12.01, "B2GP-PLYP-D3(BJ)": 11.99, "CCSD(T)": 11.94}, {"member": "e⁻ + IrCl3Br → IrCl3⁺ + Br + 2 e⁻", "note": "The spin–orbit shift, which is only rough for a transition metal's ions, is 0.32 eV for this value. The doublet of IrCl3Br lies too close to its quartet to be sure of its spin. Its own record has more doubts.", "ωB97M-V": 11.11, "PBE0-D3(BJ)": 11.27, "r²SCAN-D4": 11.34, "B2GP-PLYP-D3(BJ)": 11.09, "CCSD(T)": 11.1}], "agreement": {"margin": 0.05, "all methods": {"on_each_member's_sign": {"agree": 4, "disagree": 0}, "on_each_pair's_order": {"agree": 5, "disagree": 1}}, "PBE0-D3(BJ) against ωB97M-V": {"on_each_member's_sign": {"agree": 4, "disagree": 0}, "on_each_pair's_order": {"agree": 5, "disagree": 0, "too_close_to_tell": 1}, "mean_difference": 0.0775, "mean_absolute_difference_as_percent_of_the_mean_size": 0.7, "mean_absolute_difference_in_changes_between_members_as_percent_of_their_mean_size": 18.0}, "r²SCAN-D4 against ωB97M-V": {"on_each_member's_sign": {"agree": 4, "disagree": 0}, "on_each_pair's_order": {"agree": 5, "disagree": 0, "too_close_to_tell": 1}, "mean_difference": 0.232, "mean_absolute_difference_as_percent_of_the_mean_size": 2.0, "mean_absolute_difference_in_changes_between_members_as_percent_of_their_mean_size": 23.4}, "B2GP-PLYP-D3(BJ) against ωB97M-V": {"on_each_member's_sign": {"agree": 4, "disagree": 0}, "on_each_pair's_order": {"agree": 5, "disagree": 0, "too_close_to_tell": 1}, "mean_difference": 0.045, "mean_absolute_difference_as_percent_of_the_mean_size": 0.8, "mean_absolute_difference_in_changes_between_members_as_percent_of_their_mean_size": 23.7}, "CCSD(T) against ωB97M-V": {"on_each_member's_sign": {"agree": 4, "disagree": 0}, "on_each_pair's_order": {"agree": 5, "disagree": 0, "too_close_to_tell": 1}, "mean_difference": -0.015, "mean_absolute_difference_as_percent_of_the_mean_size": 1.0, "mean_absolute_difference_in_changes_between_members_as_percent_of_their_mean_size": 33.3}}}, {"quantity": "the threshold at 0 K of dissociative attachment, with the electron on what remains, in eV", "methods_and_checks": ["A threshold is the least energy that an electron has to bring for the parts at rest, with no barrier or resonance calculated, and a negative one means that the step gives out energy. Single points in PySCF, in a triple-zeta basis with diffuse functions (quadruple zeta for CCSD(T)), on ωB97X-D3(BJ) structures, with a shared spin–orbit shift and, unless the value is vertical, zero-point energy. A member may never have been made. Each ion has the lowest form that any start reached. Other isomers weren't searched for, and may lie lower. Thresholds of attachment aren't checked against measurements."], "members": [{"member": "e⁻ + IrBr → Ir⁻ + Br", "ωB97M-V": 1.65, "PBE0-D3(BJ)": 1.62, "r²SCAN-D4": 1.65, "B2GP-PLYP-D3(BJ)": 1.52, "CCSD(T)": 1.33}, {"member": "e⁻ + IrClBr → IrCl⁻ + Br", "note": "The doublet of IrCl⁻ lies too close to its quartet to be sure of its spin.", "ωB97M-V": 1.56, "PBE0-D3(BJ)": 1.68, "r²SCAN-D4": 1.74, "B2GP-PLYP-D3(BJ)": 1.55, "CCSD(T)": 1.46}, {"member": "e⁻ + IrCl2Br → IrCl2⁻ + Br", "ωB97M-V": -1.23, "PBE0-D3(BJ)": -0.81, "r²SCAN-D4": -0.59, "B2GP-PLYP-D3(BJ)": -0.96, "CCSD(T)": -1.1}, {"member": "e⁻ + IrCl3Br → IrCl3⁻ + Br", "note": "The spin–orbit shift, which is only rough for a transition metal's ions, is 0.32 eV for this value. The doublet of IrCl3Br lies too close to its quartet to be sure of its spin. Its own record has more doubts.", "ωB97M-V": -2.03, "PBE0-D3(BJ)": -1.39, "r²SCAN-D4": -0.95, "B2GP-PLYP-D3(BJ)": -1.53, "CCSD(T)": -1.78}], "agreement": {"margin": 0.05, "all methods": {"on_each_member's_sign": {"agree": 4, "disagree": 0}, "on_each_pair's_order": {"agree": 5, "disagree": 1}}, "PBE0-D3(BJ) against ωB97M-V": {"on_each_member's_sign": {"agree": 4, "disagree": 0}, "on_each_pair's_order": {"agree": 5, "disagree": 1}, "mean_difference": 0.287, "mean_absolute_difference_as_percent_of_the_mean_size": 18.7, "mean_absolute_difference_in_changes_between_members_as_percent_of_their_mean_size": 16.7}, "r²SCAN-D4 against ωB97M-V": {"on_each_member's_sign": {"agree": 4, "disagree": 0}, "on_each_pair's_order": {"agree": 5, "disagree": 1}, "mean_difference": 0.475, "mean_absolute_difference_as_percent_of_the_mean_size": 29.4, "mean_absolute_difference_in_changes_between_members_as_percent_of_their_mean_size": 26.8}, "B2GP-PLYP-D3(BJ) against ωB97M-V": {"on_each_member's_sign": {"agree": 4, "disagree": 0}, "on_each_pair's_order": {"agree": 5, "disagree": 0, "too_close_to_tell": 1}, "mean_difference": 0.157, "mean_absolute_difference_as_percent_of_the_mean_size": 14.1, "mean_absolute_difference_in_changes_between_members_as_percent_of_their_mean_size": 15.7}, "CCSD(T) against ωB97M-V": {"on_each_member's_sign": {"agree": 4, "disagree": 0}, "on_each_pair's_order": {"agree": 5, "disagree": 1}, "mean_difference": -0.01, "mean_absolute_difference_as_percent_of_the_mean_size": 12.4, "mean_absolute_difference_in_changes_between_members_as_percent_of_their_mean_size": 14.0}}}]}